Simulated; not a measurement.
{"formula": "Ca2Ag4ZnAl3", "space_group": "P-4m2", "property": "Bader charges", "method": {"name": "r²SCAN, with Bader's analysis of the density", "program": "our DFT code", "known_error": "In our tests on over 100 crystals, our DFT code's and VASP's mean charges of an element differed by 0.01 e in the median, and by about 0.3 e at most, in perchlorates, where our DFT code's match a calculation with all the electrons."}, "notes": ["Sites are numbered by element in the order of the structure's list, and are given only where an element's atoms differ by 0.05 e or more.", "A Bader charge is not an oxidation state: in a salt it's usually smaller, and in an alloy it also counts how the atoms share the space.", "Our own script averages the atoms' charges, and gives any maximum of the density on a bond between two like atoms of a non-metal or metalloid to those atoms.", "Electrons between the atoms, as in an electride, count as an atom's unless the density has a maximum there."], "structure": {"cell": {"a": 4.366, "c": 10.831}, "sites": [["Ca", "2g", 0, 0.5, 0.2506], ["Ag", "1a", 0, 0, 0], ["Ag", "1b", 0.5, 0.5, 0], ["Ag", "2g", 0, 0.5, 0.6344], ["Zn", "1c", 0.5, 0.5, 0.5], ["Al", "1d", 0, 0, 0.5], ["Al", "2g", 0, 0.5, 0.8685]], "relaxed_in": "r²SCAN", "starting_structure": "a calculated one from the Alexandria database"}, "values": {"mean_charges_e": {"Ca": 1.43, "Ag": -1.45, "Zn": 0.0, "Al": 0.98}, "charges_of_unlike_sites_e": {"Ag1": -1.29, "Ag2": -1.28, "Ag3": -1.61, "Al1": 0.95, "Al2": 1.0}, "mean_basin_volumes_Å3": {"Ca": 15.0, "Ag": 28.8, "Zn": 18.2, "Al": 14.4}}, "ground_state": {"method": "r²SCAN", "program": "our DFT code", "energy_above_hull_meV_per_atom": 73, "magnetic_order": "none"}, "run_times": {"this_property": ["Our DFT code, r²SCAN single point with Bader charges (10 atoms, 432 k-points): 22 s on 4 vCPUs (AMD EPYC)."]}}